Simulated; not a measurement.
{"material": "amorphous Ge₃₆Se₄₂S₂₂", "nominal_atomic_percent": {"Ge": 36.0, "S": 22.0, "Se": 42.0}, "how_its_cells_were_made": "A learned potential (a NEP) cooled 6 melts of about 100 atoms (starting temperature 1200 K) at 0.7 K/ps, under 0.3 GPa, and another, PET-MAD, annealed them. VASP, in r²SCAN+rVV10 without spin, then relaxed each glass's atoms and volume at 0 K. The melts were cooled under a load, which was chosen to bring six trial glasses near their measured densities. So fast a quench leaves more disorder than a real glass has, and the composition may really crystallise or unmix.", "cell": "Number 6 of 6. One cell's values scatter about the glass's.", "atoms_in_the_cell": {"Ge": 36, "S": 22, "Se": 42}, "structure": {"method": "A learned potential's quench, last relaxed in r²SCAN+rVV10 by our DFT code.", "cubic_cell_side_angstrom": 14.447, "positions_angstrom": {"Ge": [[4.28, 8.27, 13.02], [11.65, 2.34, 7.8], [1.26, 10.52, 8.59], [0.32, 0.22, 14.31], [11.69, 6.51, 12.4], [10.15, 9.95, 8.79], [8.01, 2.59, 2.25], [3.79, 12.56, 10.17], [12.92, 5.34, 9.21], [12.8, 11.16, 6.5], [0.56, 2.63, 8.81], [5.67, 8.06, 5.06], [10.83, 9.39, 12.73], [7.7, 7.15, 6.95], [6.42, 0.05, 4.5], [0.17, 10.12, 3.69], [3.48, 10.14, 11.63], [10.54, 4.88, 2.85], [2.09, 3.14, 3.13], [9.16, 4.49, 14.07], [12.19, 12.52, 13.22], [3.27, 5.46, 10.51], [4.97, 3.06, 3.89], [2.24, 2.5, 12.04], [5.27, 9.26, 1.9], [3.78, 1.99, 10.08], [10.84, 5.54, 6.45], [6.08, 11.57, 4.61], [11.05, 13.33, 8.83], [13.81, 3.23, 1.8], [1.9, 8.98, 0.97], [9.06, 12.31, 12.11], [14.2, 11.47, 1.56], [6.58, 0.46, 11.92], [1.82, 11.35, 5.2], [6.66, 3.4, 11.79]], "S": [[10.64, 11.76, 6.96], [3.48, 10.51, 1.51], [10.51, 13.91, 12.64], [2.66, 7.28, 14.18], [3.04, 4.46, 12.63], [1.73, 9.5, 6.72], [2.34, 1.03, 13.71], [3.28, 4.35, 4.59], [11.96, 3.67, 6.03], [4.69, 7.48, 3.14], [8.15, 1.82, 11.12], [12.52, 5.03, 1.82], [14.1, 13.43, 12.58], [0.33, 4.73, 8.12], [9.1, 5.84, 1.4], [7.88, 7.93, 4.85], [9.09, 10.54, 13.47], [4.62, 13.22, 4.2], [8.84, 2.38, 0.18], [12.18, 10.84, 11.73], [11.5, 3.65, 9.62], [3.12, 12.29, 12.26]], "Se": [[6.45, 4.35, 2.59], [5.29, 0.07, 9.8], [14.32, 12.8, 5.81], [13.63, 1.05, 7.74], [5.36, 3.82, 9.78], [3.72, 1.53, 2.58], [9.86, 0.84, 7.7], [5.36, 2.0, 13.21], [2.06, 12.82, 8.59], [8.71, 5.04, 7.33], [0.09, 2.38, 11.12], [7.43, 5.4, 12.69], [8.87, 12.11, 9.73], [7.8, 12.92, 5.58], [11.91, 11.98, 1.04], [7.87, 9.0, 8.41], [5.37, 6.54, 6.85], [12.51, 9.6, 4.74], [1.57, 9.2, 10.55], [11.93, 7.97, 14.26], [4.88, 10.1, 5.95], [6.23, 8.55, 14.3], [0.55, 10.33, 14.06], [13.72, 6.34, 11.2], [7.03, 10.63, 2.65], [5.04, 7.06, 11.16], [1.38, 4.31, 1.2], [0.01, 2.28, 3.87], [5.08, 10.62, 9.9], [7.14, 0.41, 2.26], [10.88, 6.66, 4.38], [11.19, 4.28, 12.9], [6.12, 2.04, 5.72], [13.35, 10.52, 8.72], [9.85, 2.81, 3.74], [10.04, 7.75, 11.21], [0.99, 13.52, 1.8], [12.04, 7.06, 7.82], [2.71, 2.03, 7.99], [0.74, 7.99, 2.74], [12.99, 1.75, 0.14], [6.92, 12.89, 12.98]]}}, "density": {"method": "The volume that VASP's r²SCAN+rVV10 gave after the learned potential's quench.", "known_error": "It was about 4% under the measured density in 32 chalcogenide glasses and films.", "g_per_cm3": 3.66}, "thermal_conductivity": {"method": "Calculated by the harmonic theory of Allen and Feldman, in r²SCAN+rVV10 without spin, by our plane-wave PAW DFT code. That relaxed the cell's atoms again at its volume, to 0.003 eV/Å, and found its force constants by perturbation theory, at 300 eV and Γ. They were interpolated to 4×4×4 wavevectors, with the long-ranged forces of the Born charges. A mode's diffusivity sums its couplings to the others by the heat flux, and we gave that sum's delta function a Gaussian's standard deviation of 0.5 meV, which is four spacings of the lower half of the modes. The modes have Bose–Einstein statistics, and the structure is frozen at every temperature. Anharmonicity, the long free paths of sound waves, any electrons' heat and a film's interfaces are left out.", "known_error": "It usually reads low, and it failed its check on changes. For about 35 chalcogenide glasses and films at room temperature, it gave a median of about 0.75 of the measured value, and 0.6 to 1.15 for eight in ten. Most bulk selenides read about 0.7, as did Ge₂Sb₂Te₅, the best-measured film, while one laboratory's films and two Te-rich glasses mostly read high. It followed the changes among bulk Ge–Ga–Se glasses, but among like tellurides it did worse than assuming none. Other temperatures are unchecked, and many such glasses soften or crystallise below 600 K.", "at_300_k_w_per_m_k": 0.16, "along_x_y_and_z_at_300_k_w_per_m_k": [0.167, 0.172, 0.141], "by_temperature_w_per_m_k": {"100 K": 0.138, "150 K": 0.15, "200 K": 0.155, "250 K": 0.158, "300 K": 0.16, "400 K": 0.162, "500 K": 0.163, "600 K": 0.163}}, "dielectric_response": {"method": "Perturbation theory in r²SCAN+rVV10 by our DFT code, on one shifted k-point, with the ions' part from the harmonic modes at Γ. One soft mode can dominate that part in a cell.", "known_error": "These weren't checked against measurements, and defect levels in a quenched cell's gap can inflate them. In 99 chalcogenide cells the electronic constant was a median 6% above that of a method in VASP, and the static one 9%.", "electronic_dielectric_constant": 5.47, "static_dielectric_constant": 7.78, "mean_born_charges_e": {"Ge": 2.32, "S": -1.48, "Se": -1.21}}, "run_times": ["r²SCAN+rVV10 relaxation, perturbation theory with a field and Allen–Feldman sums in our DFT code (100 atoms): 870 s on 16 vCPUs (AMD EPYC)."]}